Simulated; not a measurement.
{"property": "adsorption energy", "adsorbate": "SiMe3(NEt2)", "adsorbate_name": "(diethylamino)trimethylsilane", "adsorbate_formula": "C7H19NSi", "surface": "bare Ru(0001)", "series": ["Adsorption of trimethylsilyl compounds, Me3SiX, on bare Ru(0001), changing the group X", "Adsorption of SiMe3(NEt2) on the close-packed faces of bare metals, changing the metal", "Adsorption of SiMe3(NEt2) on the metals, nitrides and oxides that meet in selective deposition, changing the surface", "Adsorption of SiMe3(NEt2) on Ru(0001), changing how the surface is ended"], "definition": "The energy of the slab with one adsorbate, less those of the relaxed clean slab and the free adsorbate, so that a negative one means binding. It has no zero-point, thermal or spin–orbit term.", "method": "Plane-wave PAW DFT, with a dipole correction and Gaussian smearing of 0.2 eV, extrapolated to none. r²SCAN+rVV10 relaxed the slabs at a cutoff of 570 eV with a shifted 2×2 mesh, and their energies are single points with a shifted 3×3 mesh. rev-vdW-DF2 and vdW-DF2 each relaxed the lowest structure and its references again, with no search of its own (so a looser form may be lower in it) and with the slab scaled to its own lattice, at 510 eV (570 for vdW-DF2). The free adsorbate is in a box, at Γ with 0.01 eV of smearing, relaxed from a conformer that the learned potential OrbMol chose. The DFT code's cutoffs are the middle of a smooth edge, and its single points have its search for lower electronic states. The slab's runs have no spin.", "slab": "The slab was cut from the bulk crystal, with 4 atomic layers. The lowest 2 are held at the bulk's places. Its cell has 64 Ru, and one adsorbate on one side, which is 0.99 per nm².", "search": "The learned potential PET-MAD with D3 and another learned potential proposed poses from 240 starts and 48 further moves. DFT took a few steps in 10 trials, and went on to relax 4. The search was for the whole molecule, and didn't look for its reactions, whose products may lie much lower. Starts were put in contact, so a barrier may lie between the gas and a structure here.", "known_errors": "Against 16 measured energies of NH₃ and small organic molecules on Cu, Ag, Au and Pt, r²SCAN+rVV10 failed our check. It missed them by 0.22 eV on average (31% of their mean), always binding too strongly, and changes between like cases by 0.22 eV (42%). The other methods' errors in the energies were 11% in rev-vdW-DF2, 34% in vdW-DF2 and 55% in RPBE (4 cases). None of those adsorbates had Si. Against the RPA on its own structures, on Cu, Ru, Mo and TiN, r²SCAN+rVV10 bound molecules more strongly by 0.42 eV on average (44%, in 38 cases), and atoms and radicals by 0.45 eV (12%, in 17). rev-vdW-DF2 did so by 21% and 13%. In 70 random cases, two searches that were at least as thorough as this one differed by over 0.05 eV in five (by up to 1.2 eV, or about 50%), and in a sixth only one of them found a minimum with the molecule whole. So a lower structure is missed in a few per cent or more. In 25 cases, 1.3 to 2 times the area moved the energy by 0.02 eV on average (1%), and 0.19 at most. On ten metallic faces two more held layers moved CO's and O's energies by 0.06 eV on average (2%), and by 0.13 at most.", "adsorption_energy_eV": {"r²SCAN+rVV10": -1.35, "rev-vdW-DF2": -1.02, "vdW-DF2": -0.67}, "agreement": "The 3 functionals agree on the sign. They span 0.68 eV, or 50% of r²SCAN+rVV10's value.", "log10_of_the_desorption_rate_per_s": {"about": "Only an estimate, which takes the binding energy for the barrier. Its prefactor of 1e16 per second is assumed, and could be off by two or three powers of ten. Each 0.1 eV of error in the energy is about another, and r²SCAN+rVV10 mostly binds too strongly, so the true rate is probably higher, and may lie outside the range. A reaction may come first.", "150 °C": {"r²SCAN+rVV10": 0, "range_over_the_functionals": [0, 8]}, "300 °C": {"r²SCAN+rVV10": 4, "range_over_the_functionals": [4, 10]}}, "in_r²SCAN+rVV10": {"geometry": {"about": "A bond here is a distance within 0.4 Å of the sum of two covalent radii, or 0.3 Å with H.", "binding": "Its N is bonded to 1 Ru of the surface.", "bonds_to_the_surface": {"adsorbate N (which had bonds to 2 C and 1 Si) to surface Ru": {"ang": [2.51], "bond_index_ICOBI": [0.22]}}, "height_of_its_lowest_N_over_the_outermost_Ru_ang": 2.58, "its_most_changed_bonds_free_and_adsorbed_ang": {"Si–N": [[1.728, 1.815]], "C–N": [[1.457, 1.487], [1.454, 1.483]], "C–H": [[1.096, 1.118], [1.092, 1.109], [1.091, 1.105], [1.098, 1.11]]}, "angles_free_and_adsorbed_deg": {"at its bonded N": [[114.7, 119.6, 123.7], [108.3, 112.4, 113.2]]}, "largest_move_in_the_slab_but_for_H_ang": {"Ru": 0.1}, "shortest_distance_to_its_periodic_images_ang": 4.36}, "parts_of_the_energy_eV": {"straining_the_slab": 0.1, "straining_the_adsorbate": 0.43, "between_its_periodic_images_without_the_slab": -0.02, "joining_the_two_in_those_shapes": -1.86}, "rVV10's_term_within_the_whole_eV": -0.95, "bader_charges_e": {"net_on_the_adsorbate's_atoms": 0.02, "at_its_closest_bonds_before_and_after": {"adsorbate N (which had bonds to 2 C and 1 Si)": [-1.53, -1.4], "surface Ru": [-0.06, 0.06]}}, "dipole_of_the_free_adsorbate_debye": 0.35, "work_function_clean_and_covered_eV": [5.15, 3.43], "d_band_centre_of_the_clean_site_from_the_fermi_level_eV": {"Ru": -1.59}, "other_relaxed_structures": [{"binding": "1 of its H is bonded to 1 Ru of the surface.", "closest_bonds": ["adsorbate H (which had bonds to 1 C) to surface Ru, 2.05 Å"], "energy_from_the_same_zero_eV": -1.32}], "structure": {"about": "In Å, from the slab's nearest atom, with z along the outward normal.", "cell_ang": [[10.788, 0.0, 0.0], [-5.394, 9.343, 0.0], [0.0, 0.0, 27.0]], "adsorbate": ["Si 2.48 -2.83 3.55", "C 2.03 -2.92 5.37", "H 1.10 -3.46 5.57", "H 1.95 -1.94 5.84", "H 2.83 -3.46 5.88", "C 2.86 -4.58 3.00", "H 2.63 -5.32 3.77", "H 2.25 -4.90 2.13", "H 3.91 -4.68 2.73", "C 3.98 -1.76 3.39", "H 4.37 -1.68 2.37", "H 4.78 -2.21 3.99", "H 3.84 -0.74 3.76", "C -0.34 -4.16 3.06", "C -0.22 -2.66 2.99", "N 1.11 -2.12 2.59", "C 1.06 -0.65 2.69", "C 0.89 0.03 4.05", "H 0.21 -4.60 3.91", "H -1.39 -4.44 3.14", "H 0.06 -4.67 2.16", "H -0.96 -2.26 2.27", "H -0.52 -2.24 3.96", "H 1.97 -0.24 2.22", "H 0.18 -0.32 2.07", "H 0.01 -0.33 4.59", "H 1.77 -0.10 4.67", "H 0.76 1.10 3.86"], "nearest_atoms_of_the_slab": ["Ru 0.00 0.00 0.00", "Ru -0.01 -4.71 0.00", "Ru 2.73 -4.70 0.02", "Ru -1.36 -2.35 0.00", "Ru 2.73 0.01 -0.01", "Ru 4.08 -2.35 0.01", "Ru 1.36 -2.36 0.11", "Ru 5.42 -0.01 0.00", "Ru 5.42 -4.70 0.00", "Ru 1.36 -7.05 0.00", "Ru -2.70 -4.70 0.00", "Ru 6.75 -2.36 0.01", "Ru 1.36 2.34 0.00", "Ru -1.34 -7.04 0.01", "Ru 4.06 -7.03 0.00", "Ru -2.70 -0.01 0.01"]}}, "as_the_other_functionals_relaxed_it": {"rev-vdW-DF2": {"lattice_longer_by_percent": 0.5, "binding": "Its H is near enough to the surface's Ru for a long or partial bond.", "distance_from_its_H_to_Ru_ang": 2.08}, "vdW-DF2": {"lattice_longer_by_percent": 3.6, "binding": "Its H is near enough to the surface's Ru for a long or partial bond.", "distance_from_its_H_to_Ru_ang": 2.46}}, "orbital_levels_from_the_vacuum_eV": {"about": "An empty level within 1.2 eV of the vacuum is left out.", "r²SCAN+rVV10": {"free_adsorbate": {"highest_filled": -4.85}}}, "runs_below": "They are those on the slab with its adsorbate, and any that ran out of memory. The references' had like inputs, and are left out with their warnings. The first steps were stopped after six on purpose, which the DFT code can call a failure.", "run_times": ["relaxations with a learned potential, and not DFT (92 atoms): 44 s on one shared H100.", "search for poses with the learned potential PET-MAD-S 1.6.0 and D3 (92 atoms): 1,071 s on 16 vCPUs (AMD EPYC).", "r²SCAN+rVV10 first steps from several poses in the DFT code, 3 runs (92 atoms): 449 to 1,271 s each on 8 vCPUs (AMD EPYC).", "r²SCAN+rVV10 relaxation, 4 runs (92 atoms): 98 to 653 s each on 8 vCPUs (AMD EPYC).", "r²SCAN+rVV10 single point, 2 runs (92 atoms): 432 to 724 s each on 8 vCPUs (AMD EPYC).", "rev-vdW-DF2 relaxation (92 atoms): 527 s on 8 vCPUs (AMD EPYC).", "rev-vdW-DF2 single point (92 atoms): 114 s on 8 vCPUs (AMD EPYC).", "vdW-DF2 relaxation (92 atoms): 530 s on 8 vCPUs (AMD EPYC).", "vdW-DF2 single point (92 atoms): 107 s on 8 vCPUs (AMD EPYC)."]}